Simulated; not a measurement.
{"formula": "CoNi2ZnN", "space_group": "P4/mmm", "property": "orbital make-up of the electronic states", "method": {"name": "r²SCAN, with Löwdin's projections of the states", "program": "our DFT code", "known_error": "In our tests on 61 crystals, our DFT code and VASP agreed within 0.05 eV on a centre and 1 point on a share nine times in ten, but another choice of orbitals often changes a share by 10 to 60% of itself, and typically moves a centre by 0.1 eV, or by 0.3 for an early metal's d and 0.7 for a metal's p."}, "notes": ["Our DFT code projects the states on free atoms' orbitals, made orthogonal by Löwdin's method, and our own script averages over energy, so counts and shares are approximate.", "A shell's centre is the mean energy of the middle 80% of its filled states, over all its element's atoms, and its marks are the means around their 10% and 90% points. Its count includes its share of the bonds, so a formally empty shell has one too.", "What a shell has below the lowest energy that is counted, as in the 2s bands of N, O and F, is left out, so its count can be short.", "In our tests against measurement (in arXiv:1505.05245 and arXiv:2007.11150), r²SCAN put the d states of Zn and Cd 1.6 to 3.2 eV too high.", "Energies are from the Fermi level, and states are counted down to −12 eV, or −17 for Zn 3d. A shell may have gaps between its marks, so its centre is a mean and needn't be a level. Weight in a distant band can pull a mark far out, and the centre too.", "Densities of states are of both spins, and are converged to about 5%, except beside narrow peaks and in dips. Those at the Fermi level are averaged over about 0.1 eV, so beside a steep edge they take in its tail.", "The rest of the states lies in shells that aren't named, such as most elements' outer s, or in no orbital, as between the atoms. Most metals' empty p shells aren't projected on, so their neighbours' counts and shares take in part of that weight.", "The remaining notes are on the crystal's structure and ground state.", "r²SCAN can give a metal moments that are too large, or that the real one lacks, and can choose the wrong order."], "structure": {"cell": {"a": 3.753, "c": 3.681}, "sites": [["Co", "1a", 0, 0, 0], ["Ni", "2e", 0, 0.5, 0.5], ["Zn", "1c", 0.5, 0.5, 0], ["N", "1b", 0, 0, 0.5]], "relaxed_in": "r²SCAN", "starting_structure": "a calculated one from the Alexandria database"}, "values": {"filled_shells": {"Co 3d": {"electrons_per_atom": 7.8, "centre_eV": -2.42, "lower_mark_eV": -5.5, "upper_mark_eV": -0.7}, "Ni 3d": {"electrons_per_atom": 8.8, "centre_eV": -2.07, "lower_mark_eV": -4.6, "upper_mark_eV": -0.7}, "Zn 3d": {"electrons_per_atom": 10.0, "centre_eV": -7.45, "lower_mark_eV": -7.7, "upper_mark_eV": -7.0}, "N 2p": {"electrons_per_atom": 4.4, "centre_eV": -7.08, "lower_mark_eV": -8.7, "upper_mark_eV": -3.3}}, "states_at_the_fermi_level_per_eV_per_atom": 0.35, "mean_states_per_eV_per_atom_in_ranges_from_the_fermi_level": {"−1.5 to 0 eV": 1.22, "−0.3 to 0 eV": 0.47, "0 to 0.3 eV": 0.29, "0 to 1.5 eV": 0.37}, "shares_at_the_fermi_level_percent": {"Ni 3d": 43, "Co 3d": 37, "N 2p": 9, "the rest": 11}, "states_at_the_fermi_level_per_eV_per_atom_of_its_element": {"Co 3d": 0.65, "Ni 3d": 0.37, "Zn 3d": 0.004, "N 2p": 0.15}}, "ground_state": {"method": "r²SCAN", "program": "our DFT code", "energy_above_hull_meV_per_atom": 0, "magnetic_order": "ferromagnetic"}, "notes_on_the_results": {"notes": ["Within 1.5 eV of the Fermi level the density of states, per eV and atom and averaged over about 0.1 eV, is highest (2.32) at −1.40 eV. It stays above half of that from −2.38 to −1.12 eV, which reaches beyond those 1.5 eV. Within 1.5 eV of the Fermi level it is lowest (0.21) at +1.35 eV."]}, "run_times": {"this_property": ["Our DFT code, r²SCAN single point with density of states (5 atoms, 10×10×10 k-mesh, 18×18×18 k-mesh for the density of states, spin-polarised): 22 s on 16 vCPUs (AMD EPYC)."]}}